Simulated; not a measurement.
{"formula": "NiCuAs6", "space_group": "C2/m", "property": "relaxed structure and formation energy", "method": {"name": "r²SCAN", "program": "dft", "known_error": "On compounds other than oxides and halides in our tests, it missed measured formation enthalpies by 0.06 eV per atom and volumes by 1.6% on average. Its competing phases and elements may have used any of our builds. Put on one zero, their energies agreed within 0.13 meV per atom in nine of ten, but about one magnetic run in fifty ended in another state."}, "notes": ["A learned potential took the relaxation's first steps, and DFT finished it. No distortion of lower symmetry was looked for, except any that an order of spins or orbitals brings, so the crystal may be unstable against one.", "The hull is built from a list of measured and predicted phases of these elements, in the same method. Most of those were relaxed by a learned potential and then loosely by DFT, which in a few left the potential's cell as it was.", "In our tests the cohesive energies of 22 transition metals missed by 0.4 eV per atom on average, and a compound carries its elements' errors in proportion.", "The states at the Fermi level are averaged over about 0.1 eV.", "A label such as As1 counts that element's sites, in the structure's order.", "The formation energy is relative to ferromagnetic fcc Ni, fcc Cu and black As (not its usual form).", "Our list of phases has no other structure of this formula, so none was compared."], "values": {"formation_energy_eV_per_atom": -0.067, "energy_above_hull_meV_per_atom": 44, "cohesive_energy_eV_per_atom": 3.29, "band_gap_eV": 0.0, "states_at_fermi_level_per_eV_per_atom": 0.48, "unenhanced_sommerfeld_coefficient_mJ_per_K2_per_mol_of_atoms": 1.13, "density_g_per_cm3": 6.29, "volume_Å3_per_atom": 18.88, "magnetic_order": "none", "dimensions_of_bonding": 3, "is_polar": false, "nearest_neighbours_Å": {"Ni–As": 2.39, "Cu–As": 2.46}, "neighbours": {"Ni": "6 As (2 at 2.39, 2 at 2.40 and 2 at 2.42 Å) [NiAs₆ octahedron, angles 83 to 97°]", "Cu": "6 As (2 at 2.46, 2 at 2.48 and 2 at 2.50 Å) [CuAs₆ octahedron, angles 82 to 98°]", "As1": "2 Cu at 2.46 Å and 2 As at 2.49 and 2.51 Å", "As2": "2 Ni at 2.42 Å and 2 As at 2.49 and 2.51 Å", "As3": "1 Ni at 2.40 Å, 1 Cu at 2.48 Å and 2 As at 2.49 and 2.51 Å", "As4": "1 Ni at 2.39 Å, 2 As at 2.49 and 2.51 Å and 1 Cu at 2.50 Å"}, "lowest_mixture_of_other_formulas": [{"formula": "CuAs10", "space_group": "P-1", "share_of_atoms": 0.55, "formation_energy_eV_per_atom": -0.011, "structure_is_by_analogy": true}, {"formula": "NiAs2", "space_group": "Pnnm", "share_of_atoms": 0.375, "formation_energy_eV_per_atom": -0.28, "structure_is_from": "the Materials Project"}, {"formula": "Cu", "share_of_atoms": 0.075}], "energy_above_that_mixture_meV_per_atom": 44}, "structure": {"cell": {"a": 11.89, "b": 8.44, "c": 8.458, "beta": 134.64}, "sites": [["Ni", "4e", 0.25, 0.25, 0], ["Cu", "4f", 0.25, 0.25, 0.5], ["As", "4i", 0.1462, 0, 0.2903], ["As", "4i", 0.1475, 0, 0.9953], ["As", "8j", 0.0065, 0.3516, 0.6535], ["As", "8j", 0.1484, 0.3527, 0.1419]], "relaxed_in": "r²SCAN", "before_relaxation": {"source": "a calculated one from the Alexandria database", "space_group": "C2/m", "cell": {"a": 12.018, "b": 8.507, "c": 8.541, "beta": 134.7}, "sites": [["Ni", "4e", 0.25, 0.25, 0], ["Cu", "4f", 0.25, 0.25, 0.5], ["As", "4i", 0.1467, 0, 0.2907], ["As", "4i", 0.1493, 0, 0.9965], ["As", "8j", 0.0064, 0.3511, 0.6544], ["As", "8j", 0.1484, 0.3513, 0.1421]]}}, "notes_on_the_results": {"notes": ["Through its 6 As, Ni shares corners with 2 Ni (Ni–As–Ni 121°) and 4 Cu. Through its 6 As, Cu shares corners with 4 Ni and 2 Cu (Cu–As–Cu 118°).", "The relaxed crystal is itself among the listed phases, one from Alexandria.", "No lower state came from starting with parallel or opposed spins."]}, "run_times": {"relaxation_and_ground_state": ["The learned potential PET-OMat, first guess at the structure, which DFT may not use (16 atoms): 9 s on 4 vCPUs (Intel Xeon).", "r²SCAN single point, 3 runs (16 atoms): from 10 s (105 k-points, light settings) to 15 s (32 k-points, spin-polarised) on 4 vCPUs (AMD EPYC), summing to 36 s.", "r²SCAN single point, 10 runs: from 6 s (16 atoms, 120 k-points, light settings) to 54 s (32 atoms, 54 k-points, spin-polarised, light settings) on 16 vCPUs, summing to 4.0 min.", "r²SCAN relaxation (16 atoms, 5×5×5 k-mesh, 5 steps): 16 s on 16 vCPUs (AMD EPYC).", "r²SCAN single point with band energies (16 atoms, 180 k-points, bands at 244 k-points): 30 s on 16 vCPUs (AMD EPYC).", "Together these used 78 vCPU-minutes."]}}